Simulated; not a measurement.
{"material": "amorphous Hf₅₇Al₂₈Ba₁₅ oxide", "family": "amorphous high-κ oxides", "design": {"base": "Hf", "second": "Al", "second_percent": 28, "third": "Ba", "third_percent": 15, "fourth": null, "fourth_percent": 0, "nitrogen": 0}, "nominal_atomic_percent": {"Al": 10.33, "Ba": 5.54, "Hf": 21.03, "O": 63.1}, "method": "One cell of this glass, which learned potentials quenched from the melt and DFT then relaxed. One cell's values scatter about the glass's. Springs kept the hot anions from pairing. So fast a quench leaves more disorder than a real glass has, and the composition may really crystallise or unmix. VASP then calculated the cells in r²SCAN+rVV10 at one k-point, without spin. A cell counts as relaxed if no force is over 0.15 eV/Å. A learned potential proposes how the ions follow a strain or a field, and directions in which it slides are pinned. That can leave one cell's modulus a fifth too high. The moduli are Voigt's averages, an upper bound. Neighbours are counted within 1.32 times the cation's usual distance to its three nearest anions, and their means are over the cations. The mean bond length averages each kind of bond's median. The formation energy is from the elements' crystals and molecules, whose runs had their own cutoff and k-meshes, with no correction. The electrons' responses are plain r²SCAN's. The spectrum is of independent electrons on a finer mesh, with the empty bands raised by HSE06's shift. Tauc's line is fitted where α is 30,000 to 200,000 per cm, and no gap is given where it ends well below the cells' lowest transitions. The index is at 633 nm, from ε∞ in a finite field, with that spectrum's dispersion.", "check_against_measurements": {"summary": "Against measurements on dense films and bulk glasses of oxides and oxynitrides, this method's mean error, and its root-mean-square error in a change, were: density 1% low and 5% (45 cases); Young's modulus 18% low and 21% (29 cases); index 1% high and 3% (34 cases); dielectric constant κ 3% low and 37% (76 cases); Tauc gap 13% low and 23% (31 cases, and 1 with no value). Over amorphous materials of all sorts, they were 1% high and 2% for 50 bond lengths, and 1% high and 13% for 53 coordination numbers. No formation energy or thermal conductivity was compared.", "properties": {"density": {"bar": "met", "least_change_taken_as_resolved": "12%"}, "Young's modulus": {"bar": "missed, with an error in a change of 21% (23% among films), against a bar of 11% and 64% for predicting no change", "least_change_taken_as_resolved": "26%"}, "refractive index": {"bar": "missed, with an error in a change of 4.1% among films, against a bar of 3.5% and 19% for predicting no change", "least_change_taken_as_resolved": "7%"}, "dielectric constant κ": {"bar": "missed, with an error in a change of 37% (45% among films), against a bar of 15% and 90% for predicting no change", "least_change_taken_as_resolved": "57%"}, "Tauc gap": {"bar": "missed, with an error in a change of 23%, against a bar of 9% and 39% for predicting no change", "least_change_taken_as_resolved": "26%"}, "mean bond length": {"bar": "missed, with an error in a change of 2.7% among films, against a bar of 2% and 22% for predicting no change", "least_change_taken_as_resolved": "4%"}, "mean coordination number": {"bar": "missed, with an error in a change of 13% (15% among films), against a bar of 10% and 69% for predicting no change", "least_change_taken_as_resolved": "17%"}}}, "atoms_in_the_cell": {"Al": 10, "Ba": 6, "Hf": 21, "O": 63}, "density_g_per_cm3": 7.151, "youngs_modulus_gpa": 123.114, "mean_coordination": 5.946, "mean_bond_length_angstrom": 2.182, "formation_energy_ev_per_atom": -3.558, "static_dielectric_constant": 14.166, "refractive_index": 1.922, "tauc_gap_ev": 5.602, "bulk_modulus_gpa": 107.505, "shear_modulus_gpa": 47.021, "electronic_dielectric_constant": 3.604, "hse06_gap_between_levels_at_gamma_ev": 5.501, "failures": [], "structure_from_the_learned_potential": {"cubic_cell_side_angstrom": 11.092, "positions_angstrom": {"Al": [[7.268, 3.2, 3.477], [4.095, 10.94, 9.026], [6.519, 2.577, 9.433], [4.146, 1.891, 0.253], [6.452, 1.0, 1.187], [1.147, 1.681, 0.267], [8.705, 4.27, 8.842], [7.003, 0.447, 4.067], [9.574, 1.112, 9.129], [10.158, 9.201, 8.523]], "Ba": [[6.474, 5.63, 0.361], [6.859, 0.098, 7.255], [6.024, 7.942, 4.462], [9.783, 9.014, 5.075], [3.426, 3.292, 3.7], [9.54, 3.252, 1.055]], "Hf": [[3.4, 10.439, 1.891], [2.618, 4.979, 0.416], [6.306, 4.125, 6.359], [8.666, 5.658, 3.815], [2.5, 7.927, 4.814], [1.773, 8.533, 7.943], [3.614, 2.406, 7.575], [0.025, 9.841, 0.376], [10.342, 6.751, 10.29], [3.505, 10.922, 5.24], [10.796, 5.972, 6.849], [0.831, 0.768, 6.624], [0.505, 6.543, 2.203], [9.438, 2.511, 5.84], [4.319, 8.142, 10.08], [0.781, 3.649, 8.74], [3.571, 5.774, 7.079], [8.454, 9.211, 1.965], [0.631, 0.38, 3.306], [7.452, 9.385, 10.258], [7.329, 7.026, 7.871]], "O": [[8.973, 10.454, 8.73], [3.978, 6.313, 10.967], [6.001, 3.136, 4.637], [6.23, 7.664, 9.456], [0.562, 10.233, 7.76], [5.682, 2.592, 7.82], [1.426, 10.042, 1.811], [9.963, 3.034, 9.309], [5.426, 0.143, 4.817], [9.134, 5.265, 10.511], [8.866, 3.52, 4.191], [8.863, 7.99, 9.258], [4.108, 8.997, 0.756], [7.207, 5.622, 5.261], [2.21, 5.391, 2.315], [1.3, 3.36, 10.74], [4.067, 1.547, 9.557], [1.219, 10.438, 5.087], [0.892, 7.747, 3.73], [8.127, 3.432, 7.089], [10.208, 5.261, 2.479], [8.926, 5.763, 7.813], [7.426, 8.053, 0.651], [0.314, 5.685, 8.868], [4.786, 0.823, 1.64], [3.833, 6.513, 5.11], [1.699, 6.737, 6.534], [2.651, 0.822, 0.446], [10.765, 8.003, 7.347], [10.431, 7.919, 1.084], [7.073, 10.544, 0.865], [8.142, 1.063, 5.25], [10.967, 0.71, 10.479], [3.269, 7.207, 8.543], [2.735, 0.673, 3.438], [9.222, 9.935, 0.134], [8.381, 7.539, 3.203], [1.629, 1.891, 8.173], [7.86, 1.476, 9.414], [4.11, 0.278, 7.312], [7.481, 9.959, 3.562], [2.977, 9.603, 9.292], [5.583, 10.103, 9.523], [7.045, 4.243, 9.401], [4.145, 3.965, 6.258], [10.031, 6.33, 5.109], [0.929, 6.16, 0.226], [7.405, 8.484, 6.648], [7.24, 1.621, 2.662], [10.105, 1.275, 7.371], [5.622, 5.905, 7.363], [3.621, 9.273, 3.761], [2.766, 4.279, 8.347], [2.67, 1.65, 5.852], [7.373, 4.587, 2.447], [11.02, 3.933, 6.793], [10.145, 10.325, 2.649], [0.338, 8.686, 9.781], [0.473, 1.815, 1.9], [2.966, 9.135, 6.393], [3.77, 3.458, 0.957], [11.025, 1.558, 4.878], [6.022, 2.267, 0.031]]}}, "structure_relaxed_by_dft": {"cubic_cell_side_angstrom": 11.075, "positions_angstrom": {"Al": [[7.253, 3.199, 3.474], [4.069, 10.932, 9.029], [6.504, 2.573, 9.419], [4.138, 1.885, 0.261], [6.447, 1.005, 1.18], [1.154, 1.677, 0.258], [8.688, 4.259, 8.815], [6.991, 0.451, 4.059], [9.562, 1.113, 9.115], [10.144, 9.192, 8.511]], "Ba": [[6.481, 5.635, 0.344], [6.846, 0.109, 7.237], [6.006, 7.941, 4.471], [9.745, 9.015, 5.064], [3.405, 3.289, 3.699], [9.526, 3.236, 1.055]], "Hf": [[3.408, 10.415, 1.906], [2.621, 4.979, 0.415], [6.293, 4.113, 6.361], [8.645, 5.654, 3.798], [2.481, 7.92, 4.819], [1.762, 8.507, 7.95], [3.599, 2.405, 7.568], [0.023, 9.825, 0.397], [10.325, 6.745, 10.277], [3.503, 10.898, 5.255], [10.782, 5.966, 6.829], [0.827, 0.761, 6.621], [0.512, 6.534, 2.195], [9.434, 2.509, 5.816], [4.318, 8.138, 10.062], [0.78, 3.653, 8.724], [3.577, 5.768, 7.077], [8.423, 9.197, 1.946], [0.645, 0.367, 3.299], [7.447, 9.388, 10.22], [7.332, 7.017, 7.855]], "O": [[8.95, 10.438, 8.714], [3.982, 6.306, 10.944], [6.003, 3.11, 4.648], [6.219, 7.674, 9.414], [0.55, 10.216, 7.76], [5.674, 2.574, 7.808], [1.44, 10.021, 1.816], [9.948, 3.031, 9.288], [5.422, 0.134, 4.818], [9.113, 5.252, 10.48], [8.859, 3.515, 4.17], [8.852, 7.971, 9.229], [4.104, 8.964, 0.775], [7.196, 5.61, 5.262], [2.223, 5.398, 2.319], [1.295, 3.358, 10.722], [4.051, 1.563, 9.544], [1.214, 10.403, 5.077], [0.873, 7.732, 3.734], [8.123, 3.417, 7.076], [10.198, 5.248, 2.474], [8.921, 5.744, 7.784], [7.43, 8.034, 0.618], [0.315, 5.68, 8.848], [4.786, 0.814, 1.638], [3.833, 6.515, 5.113], [1.697, 6.726, 6.528], [2.652, 0.807, 0.442], [10.742, 7.992, 7.331], [10.423, 7.898, 1.075], [7.061, 10.53, 0.858], [8.148, 1.046, 5.235], [10.949, 0.708, 10.463], [3.272, 7.198, 8.531], [2.732, 0.669, 3.445], [9.205, 9.914, 0.12], [8.346, 7.524, 3.185], [1.619, 1.888, 8.165], [7.85, 1.475, 9.419], [4.093, 0.27, 7.311], [7.468, 9.946, 3.553], [2.959, 9.589, 9.291], [5.559, 10.101, 9.523], [7.02, 4.24, 9.36], [4.139, 3.96, 6.253], [9.994, 6.334, 5.101], [0.936, 6.144, 0.217], [7.404, 8.486, 6.636], [7.229, 1.62, 2.658], [10.083, 1.273, 7.359], [5.617, 5.897, 7.357], [3.617, 9.258, 3.765], [2.768, 4.272, 8.347], [2.664, 1.643, 5.85], [7.34, 4.59, 2.449], [11.015, 3.925, 6.766], [10.142, 10.294, 2.601], [0.33, 8.669, 9.771], [0.491, 1.811, 1.898], [2.955, 9.124, 6.399], [3.751, 3.446, 0.964], [11.022, 1.55, 4.869], [6.003, 2.274, 0.032]]}}, "run_times": ["melt and quench on the learned potential PET-MAD-S 1.6 (with VASP's single points, to correct its pressure), 6 runs (97 to 103 atoms): 6,800 to 8,560 s each on 4 vCPUs (AMD EPYC).", "r²SCAN+rVV10 relaxation in VASP, 6 runs (97 to 103 atoms): 514 to 1,581 s each on 16 vCPUs (AMD EPYC, Intel Xeon).", "r²SCAN response to a field in VASP, 4 runs (98 to 100 atoms): 861 to 1,764 s each on 16 vCPUs (AMD EPYC, Intel Xeon).", "r²SCAN+rVV10 force constants in VASP, 4 runs (98 to 100 atoms): 704 to 1,669 s each on 16 vCPUs (AMD EPYC, Intel Xeon).", "r²SCAN+rVV10 elastic constants in VASP, 6 runs (97 to 103 atoms): 1,223 to 2,543 s each on 16 vCPUs (AMD EPYC).", "HSE06 levels in VASP, 4 runs (98 to 100 atoms): 259 to 368 s each on 16 vCPUs (AMD EPYC, Intel Xeon).", "r²SCAN optical spectrum in VASP, 4 runs (98 to 100 atoms): 580 to 1,037 s each on 16 vCPUs (AMD EPYC, Intel Xeon)."]}